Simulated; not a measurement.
{"formula": "Pr3TaO7", "space_group": "Cmcm", "property": "relaxed structure and formation energy", "method": {"name": "r²SCAN", "program": "our DFT code", "known_error": "On compounds of trivalent lanthanides with 4f in the core in our tests, it missed measured volumes by 1.5% and five formation enthalpies by 0.1 eV per atom on average. Its competing phases and elements may have used any of our builds. Put on one zero, their energies agreed within 0.13 meV per atom in nine of ten, but about one magnetic run in fifty ended in another state."}, "notes": ["A learned potential took the relaxation's first steps, and DFT finished it. No distortion of lower symmetry was looked for, except any that an order of spins or orbitals brings, so the crystal may be unstable against one.", "The values with spin–orbit coupling rest on a further run, with no atom moved. All the others leave it out. In our tests on six compounds, our DFT code and VASP differed by 0.01 eV per atom on average in the coupling's effect on the formation energy.", "The hull is built from a list of measured and predicted phases of these elements, in the same method. Most of those were relaxed by a learned potential and then loosely by DFT, which in a few left the potential's cell as it was.", "A label such as Pr1 counts that element's sites, in the structure's order.", "The formation energy is relative to double hcp Pr, bcc Ta and O₂ molecules.", "A real form can lie above another if it is made at high pressure or temperature. DFT can also misrank two forms, as r²SCAN puts rutile above anatase, and hcp Co above bcc.", "Pr is calculated as trivalent, with its 4f electrons held in the core, so their moment and levels are left out. Its PAW file is pslibrary's, regenerated with an added f projector that was set by agreement with VASP.", "Holding 4f in the core leaves false steps in formation energy from one lanthanide to the next. In our tests against measurement, and relative to La₂O₃, the sesquioxides in plain r²SCAN are bound too weakly by 0.4 eV for each Pr, 0.25 for Nd and 0.1 for Sm, and too strongly by up to 0.1 for Tb to Er and 0.2 for Tm. Gd's and Lu's, with 4f in the valence, are 0.15 and 0.2 too weak on that scale. The steps are smaller in alloys. The energy above the hull mostly cancels these steps. A frozen 4f shell overstates the lanthanides' contraction. In our r²SCAN tests against measured cells, insulators' volumes were typically 2% too large with Pr or Nd and 1 to 2% too small with Dy to Tm, against 0.5% too large with Y, La or Lu. Pr's filled 4f level can really lie above the anions' bands, and narrow the gap greatly. Pr₂O₃'s measured optical gap is 3.9 eV (quoted by Boust et al., arXiv:2110.00400), while in our test HSE06 gave 5.3 with Pr's 4f shell frozen.", "The gap in r²SCAN is usually too narrow, unless a real 4f level lies inside it.", "Its values with spin–orbit coupling are our DFT code's without it, plus the changes that VASP finds in r²SCAN, since our DFT code can't add it with our PAW files that hold 4f electrons in the core."], "structure": {"cell": {"a": 11.088, "b": 7.55, "c": 7.718}, "sites": [["Pr", "4a", 0, 0, 0], ["Pr", "8g", 0.2256, 0.2989, 0.25], ["Ta", "4b", 0, 0.5, 0], ["O", "4c", 0, 0.4327, 0.25], ["O", "8g", 0.1308, 0.0241, 0.25], ["O", "16h", 0.1251, 0.3148, 0.535]], "relaxed_in": "r²SCAN", "before_relaxation": {"source": "a calculated one from the Materials Project", "space_group": "Cmcm", "cell": {"a": 11.076, "b": 7.537, "c": 7.714}, "sites": [["Pr", "4a", 0, 0, 0], ["Pr", "8g", 0.2259, 0.2982, 0.25], ["Ta", "4b", 0, 0.5, 0], ["O", "4c", 0, 0.4322, 0.25], ["O", "8g", 0.1308, 0.0238, 0.25], ["O", "16h", 0.1253, 0.3139, 0.5347]]}}, "values": {"formation_energy_eV_per_atom": -3.542, "energy_above_hull_meV_per_atom": 6, "band_gap_eV": 3.94, "gap_is_direct": true, "least_direct_gap_eV": 3.94, "density_g_per_cm3": 7.36, "volume_Å3_per_atom": 14.68, "magnetic_order_without_4f_moments": "none", "formation_energy_with_spin_orbit_eV_per_atom": -3.528, "band_gap_with_spin_orbit_eV": 3.89, "least_direct_gap_with_spin_orbit_eV": 3.89, "dimensions_of_bonding": 3, "is_polar": false, "nearest_neighbours_Å": {"Ta–O": 1.99, "Pr–O": 2.33}, "neighbours": {"Pr1": "8 O (4 at 2.42 and 4 at 2.76 Å) [PrO₈ cube]", "Pr2": "7 O at 2.33 to 2.70 Å [distorted PrO₇ pentagonal bipyramid; 2 more O at 3.54 Å]", "Ta": "6 O (4 at 1.99 and 2 at 2.00 Å) [TaO₆ octahedron]", "O1": "2 Ta at 2.00 Å (150° apart) and 2 Pr at 2.70 Å", "O2": "4 Pr (2 at 2.33 and 2 at 2.42 Å)", "O3": "1 Ta at 1.99 Å and 3 Pr (1 at 2.47, 1 at 2.50 and 1 at 2.76 Å)"}, "shortest_distances_of_other_pairs_Å": {"Pr–Ta": 3.51, "Pr–Pr": 3.81, "Ta–Ta": 3.86}, "lowest_mixture_of_other_formulas": [{"formula": "PrTaO4", "space_group": "P2/c", "share_of_atoms": 0.545, "formation_energy_eV_per_atom": -3.473, "structure_is_by_analogy": true}, {"formula": "Pr2O3", "space_group": "Ia-3", "share_of_atoms": 0.455, "formation_energy_eV_per_atom": -3.548, "structure_is_from": "the Materials Project"}], "energy_above_that_mixture_meV_per_atom": -35}, "notes_on_the_results": {"notes": ["Through its 8 O, Pr1 shares edges with 10 Pr and 2 Ta. Through its 7 O, Pr2 shares edges with 6 Pr and 2 Ta, and corners with 3 Pr and 2 Ta. Through its 6 O, Ta shares edges with 6 Pr, and corners with 4 Pr and 2 Ta (Ta–O–Ta 150°).", "The crystal lies 6 meV per atom above another structure of this formula, one built by analogy with a form of Nd₃TaO₇, in space group Pnma. That structure has a formation energy of −3.549 eV per atom and 14.9 Å³ per atom, and is listed with 44 atoms in its primitive cell. On its own mesh of k-points, that structure's gap is 4.1 eV in r²SCAN.", "The relaxed crystal is itself among the listed phases, one from the Materials Project, and the Materials Project or the COD lists a sample in its space group.", "No moments survive from a start with parallel spins.", "The band gap is direct, at the zone-boundary point k = (1, 0, 0). The conduction bands are as low at the zone-boundary point k = (0.5, 0.5, 0), to within 0.01 eV. Here k is in the reciprocal axes of the conventional cell.", "In VASP's r²SCAN, the gap with spin–orbit coupling is 3.89 eV, against 3.95 eV without it."]}, "run_times": {"relaxation_and_ground_state": ["The learned potential PET-OMat, first guess at the structure, which DFT may not use (22 atoms): 11 s on 4 vCPUs (Intel Xeon).", "Our DFT code, r²SCAN single point, 2 runs (22 atoms): 22 s (36 k-points, spin-polarised) and 41 s (128 k-points) on 4 vCPUs.", "Our DFT code, r²SCAN relaxation (22 atoms, 36 k-points, 5 steps): 10 s on 16 vCPUs (AMD EPYC).", "Our DFT code, r²SCAN single point with band energies (22 atoms, 36 k-points, bands at 55 k-points): 10 s on 16 vCPUs (AMD EPYC).", "Our DFT code, r²SCAN single point with band energies (22 atoms, 36 k-points, bands at 20 k-points): 29 s on 4 vCPUs (Intel Xeon)."]}}